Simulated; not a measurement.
{"formula": "BiB3O6", "space_group": "P2_1/c", "property": "point defect", "of": {"defect": "Si on B's site", "site": ["B", "4e", 0.319, 0.6614, 0.7941]}, "method": {"name": "r²SCAN supercell at one k-point, searched from several starting structures in PBEsol, corrected for its size, and set against HSE06's band edges", "program": "VASP 6.6.1, with our DFT code for the band edges and the permittivity, and pydefect 0.10.1 for the correction"}, "notes": ["Only the nearest neighbours are listed, so longer bonds may be left out. In such a compound of Bi, HSE06's gap may be too wide as well as too narrow, and the levels' depths err with it. The edges' error also passes into the formation energies of charged states, and of those with a shallow or localised carrier.", "The remaining notes are on the crystal's structure and ground state.", "With spin–orbit coupling a gap in r²SCAN is usually too narrow, so it needn't be nearer the real one than the gap without."], "caution": "Some of these results are doubtful; see the notes after them.", "values": {"host_band_gap_eV": 4.93, "stable_charges": [1, 0, -1], "transition_levels": [{"charges": "+1/0", "above_valence_band_eV": 3.92, "below_conduction_band_eV": 1.01, "kind": "electron localised at the defect"}, {"charges": "0/-1", "above_valence_band_eV": null, "below_conduction_band_eV": null}], "formation_energy_with_fermi_level_at_valence_band_top_eV": {"+1": -1.78, "0": 2.14, "-1": 6.99}, "formation_energy_with_fermi_level_in_mid_gap_eV": 0.69, "growth_for_these_energies": {"favours_the_defect": "most", "chemical_potentials_from_elements_at_0_K_eV": {"Si": -4.33, "B": -2.94}, "in_equilibrium_with": ["elemental Bi", "solid SiO₂ from the Materials Project"]}, "unpaired_electrons": {"+1": 0, "0": 1, "-1": 0}, "capture_of_a_carrier": {"charge_before": 0, "captures": "hole", "zero_phonon_line_eV": 3.92, "relaxation_energy_eV": 1.17, "mean_phonon_energy_meV": 58, "huang_rhys_factor": 19.9, "classical_barrier_to_nonradiative_capture_eV": 1.63, "emission_peak_if_radiative_eV": 2.75, "emission_width_at_300_K_eV": 0.68}}, "structure": {"cell": {"a": 4.263, "b": 11.713, "c": 7.278, "beta": 91.02}, "sites": [["Bi", "4e", 0.1609, 0.1149, 0.3695], ["B", "4e", 0.2, 0.0926, 0.8687], ["B", "4e", 0.3105, 0.6253, 0.4348], ["B", "4e", 0.319, 0.6614, 0.7941], ["O", "4e", 0.1481, 0.6266, 0.6173], ["O", "4e", 0.1929, 0.5296, 0.3215], ["O", "4e", 0.2117, 0.7223, 0.3246], ["O", "4e", 0.2288, 0.5795, 0.9389], ["O", "4e", 0.3441, 0.1581, 0.7258], ["O", "4e", 0.3559, 0.1162, 0.0411]], "relaxed_in": "r²SCAN", "starting_structure": "a calculated one from the Materials Project"}, "ground_state": {"method": "r²SCAN", "program": "our DFT code", "energy_above_hull_meV_per_atom": 0, "magnetic_order": "none"}, "notes_on_the_results": {"notes": ["Charges from +1 to −1 were calculated, in a supercell of 120 atoms whose images lie 8.5 Å apart. There, at one mean-value k-point, away from Γ, VASP relaxed 14 defect structures with PBEsol, and then, with r²SCAN, the best at each charge that the defect held. A relaxation stops, often at its first step in the second functional, once it is predicted to gain under 4 meV more in the first or 8 meV in the second, and that gain is counted. One that runs out of steps may have up to 50 meV left. The size correction (after Kumagai and Oba) uses a static permittivity of 11 to 26 by axis. Of three sites it is on the one that is lowest at a charge of +1, by 0.24 and 0.31 eV in PBEsol. Its other charges were started only there, and on another site its levels may differ.", "Aligned by the mean electrostatic potential, HSE06's valence-band top lies 0.72 eV below r²SCAN's, and its conduction-band bottom 0.23 eV above r²SCAN's, whose gap is 3.98 eV with the supercell's settings. These values leave out spin–orbit coupling, which narrows the ground state's gap by 0.54 eV. Unless it is said below, a deep level stays put while those edges move, so its depth changes by that edge's shift.", "At the level (+1/0) the electron is localised on a single Bi (one with 5 O neighbours). Its energy is taken from the orbital that it fills, in the distorted cell with that orbital empty, since r²SCAN would spread it out, and moves with the conduction-band bottom from r²SCAN to HSE06. The level (0/−1) isn't settled, since if the localised electron comes out too deep, it comes out too near the conduction band. The crossing (+1/−1) doesn't depend on that, and lies 4.38 eV above the valence-band top.", "At a charge of +1, it has 4 O at 1.58 to 1.64 Å, where B had 4 O at 1.45 to 1.52 Å. At a charge of −1, it has 4 O at 1.64 to 1.76 Å, where B had 4 O at 1.45 to 1.52 Å, and lies 0.4 Å off the site, and one O atom has moved 1.2 Å off its site. At a charge of 0 the defect has the localised electron. 70% of its orbital is on one Bi. The Bi's 5 bonds to O, of 2.25 to 2.55 Å, lengthen by between 0.00 and 0.42 Å.", "At a charge of 0 the defect can capture a hole from the valence-band top, which frees 3.92 eV. The atoms then move, by 4.5 amu^½ Å in mass-weighted distance, and give 1.17 eV to phonons, so the emission peaks at 2.75 eV. Of that relaxation, 0.30 eV is the correction for the cell's size, mostly for the ions' polarisation beyond it. The motion and its forces are only those within the cell. By the forces that set off that motion, the phonons' mean energy is 58 meV, and so the Huang–Rhys factor is 20. That makes the band 0.61 eV wide at half its height in the cold, and 0.68 eV at 300 K. The two states' parabolas cross 1.6 eV up, which is the classical barrier to capture without light. Any error in HSE06's gap passes into these energies. Stiff modes rule the phonons' mean energy, so the Huang–Rhys factor is a lower bound. The hole is taken from its band's edge, though by this method it first traps itself in this crystal, by 0.61 eV, which would lower the zero-phonon line by as much. In our tests in GaN, this method's emission peaks were 0.15 to 0.9 eV too low.", "By this method an electron also traps itself in the perfect crystal, by 0.72 eV, so no more than the rest of its depth binds it to the defect.", "These numbers aren't settled, and are only for information. Counted from the valence-band top, the runs put the level (0/−1) at 4.84 eV.", "O₂ is taken as no richer than at 1000 K and 1 bar, and all else is at 0 K. With the Fermi level less than 1.78 eV above the valence-band top its energy is below zero, so it would form until it had pushed the Fermi level back.", "Another form of this crystal is 4 meV per atom lower, so this one may be unstable to a distortion that this supercell can't hold.", "The remaining notes are on the crystal's structure and ground state.", "Without spin–orbit coupling, a wide gap in r²SCAN of an oxide of Bi is typically within about 10% of the measured edge of absorption."], "on_the_method": {"known_error": "Twenty donors' levels were 0.15 eV from measured ones on average, but the seven deeper than 0.1 eV were 0.4 off and the worst 1.4; formation energies were 0.5 eV off for Schottky and Frenkel pairs, nearly all in halides, and a like calculation of neutral oxygen vacancies was 0.8 eV off."}}, "run_times": {"this_property": ["Our DFT code, r²SCAN single point (40 atoms, 24 k-points): 19 s on 4 vCPUs (AMD EPYC).", "Our DFT code, HSE06 single point with band energies (40 atoms, 20 k-points, bands at 4 k-points): 2.9 min on 16 vCPUs (AMD EPYC).", "Our DFT code, r²SCAN single point with band energies (40 atoms, 56 k-points, bands at 4 k-points): 15 s on 16 vCPUs (AMD EPYC).", "Our DFT code, r²SCAN DFPT Γ-point phonons, permittivity and Born charges with their ground state (40 atoms, 24 k-points, further k-points of its own for the field's response): 87 s on 16 vCPUs (AMD EPYC).", "pydefect, finite-size charge corrections, 22 runs: 2 to 11 s each on 4 vCPUs, summing to 80 s.", "Its runs, timed or not, include those on the perfect crystal, and any on an element, but not those behind its hull of competing phases."]}}